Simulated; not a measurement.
{"formula": "ScMnCu4", "space_group": "F-43m", "property": "electric field gradients and quadrupole couplings", "method": {"name": "r²SCAN", "program": "dft", "known_error": "In our tests on 74 crystals, none a known magnet or with a U, 83 quadrupole couplings lay typically 10% from the measured ones, but small ones can be far off, and in four salts with nearly degenerate d orbitals Fe's Mössbauer splittings were mostly 1.6 to 3 times too large."}, "notes": ["The gradients are for atoms at rest. Vzz is the tensor's principal value of largest size. A coupling is the size of eQVzz/h, for the isotope's tabulated quadrupole moment Q (Stone, IAEA, INDC(NDS)-0833, 2021).", "The gradients are those of the magnetic state, whose order, uneven filling of the orbitals or slight distortion can give a site a gradient or an asymmetry that the structure's symmetry forbids. Where it makes a site's atoms differ, the largest is given. An NQR line leaves out the hyperfine field of that order, which would split it.", "The remaining notes are on the crystal's structure and ground state.", "r²SCAN can give a metal moments that are too large, or that the real one lacks, and can choose the wrong order."], "structure": {"cell": {"a": 6.923}, "sites": [["Sc", "4a", 0, 0, 0], ["Mn", "4c", 0.25, 0.25, 0.25], ["Cu", "16e", 0.6244, 0.6244, 0.6244]], "relaxed_in": "r²SCAN", "starting_structure": "a calculated one from the Alexandria database"}, "values": {"sites": {"Sc": {"Vzz_1e21_V_per_m2": 0.0}, "Mn": {"Vzz_1e21_V_per_m2": 0.0}, "Cu": {"Vzz_1e21_V_per_m2": -3.55, "asymmetry": 0.0, "Vzz_axis": "along ⟨111⟩", "isotope": "63Cu", "quadrupole_coupling_size_MHz": 18.9, "highest_NQR_line_MHz": 9.43}}}, "ground_state": {"method": "r²SCAN", "program": "dft", "energy_above_hull_meV_per_atom": 19, "magnetic_order": "ferromagnetic"}, "notes_on_the_results": {"notes": ["Among the atoms of Cu, Vzz lies along 4 different directions.", "By Löwdin's projections, Cu's d orbitals hold 9.74 electrons, and dxy + dx²−y² − (dxz + dyz)/2 − dz² is −0.01, with z along the axis of Vzz. These counts move charge from anions to cations, so they compare only between sites with like neighbours, and to about 0.03 electron. A positive imbalance makes Vzz more positive, but uneven p orbitals, which aren't counted, often outweigh it."]}, "run_times": {"this_property": ["r²SCAN single point with electric field gradients (6 atoms, 17×17×17 k-mesh, spin-polarised): 26 s on 16 vCPUs (AMD EPYC).", "r²SCAN single point with electric field gradients (6 atoms, 13×13×13 k-mesh, spin-polarised): 99 s on 4 vCPUs (Intel Xeon).", "r²SCAN single point (6 atoms, 12×12×12 k-mesh, spin-polarised): 1.7 min on 4 vCPUs (Intel Xeon).", "Together these used 20 vCPU-minutes."]}}